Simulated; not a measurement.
{"fragment": "CH3C(O)CHCHCHCH", "formula": "C6H7O", "face": "Ru(0001)", "about": "Part of a network of reactions for the thermal atomic layer deposition of Ru on itself. The slab was cut from the crystal at rev-vdW-DF2's lattice (a = 2.711, c = 4.276 Å), and is 6.4 Å thick, with its lowest 50% of atoms held. In rev-vdW-DF2's tests of this slab with Cl, CO and an adatom, a finer k-mesh than the energies' moved an energy of adsorption by up to 0.01 eV (0.5%), a wider cell (where the site was the same) by 0.01 eV (0.6%), and more held layers by 0.07 eV (3.3%), where the percentages are of those energies' mean size.", "method": "Plane-wave PAW DFT. rev-vdW-DF2 made the structures and vibrations, from starts that learned potentials proposed, and r²SCAN+rVV10, optB88-vdW and RPBE are single points on those structures. optB88-vdW is close kin to rev-vdW-DF2, so their agreement shows little, and RPBE has no dispersion, so it binds large fragments too weakly. A star marks what is adsorbed. Each fragment is alone in its cell on a clean face, where a film that grows is crowded and rough. Energies are electronic, with no zero-point energy unless they say so. The slab is Ru64, with its lowest 32 atoms held, in a cell of 1.02 nm² by 25 Å, with a dipole correction. Its k-mesh is 2×2 shifted for structures and 3×3 shifted for energies, which are extrapolated from a Gaussian smearing of 0.2 eV. Each energy had a search for lower electronic states. rev-vdW-DF2's also tested for a magnet, and the other methods have spin only where it found one. Free molecules and solids were relaxed in rev-vdW-DF2 too, in cells and meshes of their own, and each method has one cutoff for them and the slab. Atoms count as bonded within 1.22 times the sum of their covalent radii plus 0.1 Å, and hollows of different stacking aren't told apart. Wavenumbers are with the slab held still, so by the reduced mass the stretch of a bond to one of its atoms is too low, by up to about half where that atom is much the lighter.", "search": "The learned potential PET-MAD relaxed 112 starts, which were made by docking it at random sites. It then tried 96 changes to the lowest. Another learned potential relaxed 144 more starts. DFT relaxed 5 of the proposed structures.", "known_errors": ["Against 9 binding energies of H, O and small molecules on Ru, Rh and Ir, derived from measurements, the mean absolute error was 0.33 eV (29% of the mean size) in rev-vdW-DF2, 0.49 (43%) in r²SCAN+rVV10, 0.33 (29%) in optB88-vdW and 0.29 (25%) in RPBE. In rev-vdW-DF2, all of them were too strong. RPBE's error is mostly that of NH₃ and two alkanes, which it binds too weakly or not at all. In rev-vdW-DF2, 7 differences between them of over 0.2 eV (0.61 on average) were 25% off, and 100% had the right sign. So rev-vdW-DF2 missed our pass mark (0.2 eV and 25%, with differences under 50% off and 85% right in sign). Trends between faces are barely tested. No measured case had a halogen, a precursor or a large ligand, or was on Mo or a compound.", "A random 75 early fragments were searched again, about three times as hard and from another seed. In rev-vdW-DF2 that found a state over 0.1 eV lower (3% of a mean formation energy) in 6 of them, by at most 0.8 eV. The larger ones among them had had about 50 to 65 starts on PET-MAD, where later ones have 112."], "first_starts_that_became_something_else_on_PET-MAD": {"CH3C(O)CHCHCHC* + H*": 1, "CH3C(O)CHCHCCH* + H*": 1}, "formation_energy_eV": {"reaction": "6 CH4(g) + H2O(g) → CH3C(O)CHCHCHCH* + 9.5 H2(g)", "rev-vdW-DF2": 4.26, "r²SCAN+rVV10": 4.66, "optB88-vdW": 4.38, "RPBE": 7.03, "range": "2.77 eV, 55% of their mean size (0.40 eV without RPBE)", "signs": "agree"}, "in_rev-vdW-DF2": {"bonded": "C to 3 Ru; C to 1 Ru (×2); C to 2 Ru; H to 1 Ru; O to 1 Ru", "bonds_to_the_slab_Å": {"C1–Ru(s)": [2.06, 2.24, 2.36], "C3–Ru(s)": [2.18], "C5–Ru(s)": [2.35, 2.42], "H6–Ru(s)": [1.96], "C7–Ru(s)": [2.23], "O14–Ru(s)": [2.08]}, "own_bonds_Å": {"C1–C3": 1.43, "C3–C5": 1.45, "C5–H6": 1.15, "C5–C7": 1.45, "C7–C9": 1.43, "C9–C10": 1.5, "C9–O14": 1.31}, "bader_charge_e": -0.92, "bader_charges_e": {"C1": -0.36, "C3": -0.09, "C5": -0.17, "C7": -0.12, "C9": 0.68, "C10": -0.0, "O14": -1.08}, "work_function_eV": {"clean": 5.3, "with_it": 4.36}, "d_band_centre_of_the_bonded_atoms_when_clean_eV": -1.46, "largest_move_of_a_slab_atom_Å": 0.08, "wavenumbers_cm-1": "64 109 115 173 194 241 283 307 342 372 412 446 466 523 559 597 715 800 844 877 948 963 980 1020 1080 1141 1181 1182 1224 1323 1345 1357 1372 1411 1435 2419 2659 2766 2949 3019 3041 3055", "poses_and_their_eV_above_it_on_the_structures_mesh": [["C to 3 Ru; C to 1 Ru (×2); C to 2 Ru; H to 1 Ru; O to 1 Ru", 0.0], ["C to 3 Ru; C to 1 Ru (×2); C to 2 Ru; O to 1 Ru", 0.06], ["C to 3 Ru; H to 1 Ru; C to 1 Ru (×3); O to 1 Ru", 0.18], ["C to 3 Ru; H to 1 Ru; C to 1 Ru (×4); O to 2 Ru", 0.2]], "structure_Å": "C1 0.00 0.00 1.61; H2 -0.94 0.42 2.09; C3 1.19 0.55 2.18; H4 1.13 1.39 2.89; C5 2.49 0.00 1.87; H6 2.54 -1.14 1.94; C7 3.71 0.70 2.24; H8 3.61 1.67 2.73; C9 4.98 0.06 2.34; C10 6.14 0.78 2.97; H11 7.04 0.73 2.33; H12 5.91 1.83 3.19; H13 6.40 0.25 3.90; O14 5.16 -1.21 2.09; Ru(s) -0.11 -1.36 0.08; Ru(s) -1.46 0.96 0.02; Ru(s) 1.26 0.99 0.04; Ru(s) 2.63 -1.42 0.00; Ru(s) 4.01 0.99 0.05; Ru(s) 5.35 -1.39 0.03"}, "run_times": ["a search for a fragment's poses with the learned potential PET-MAD (78 atoms): 648 s on 16 vCPUs (Intel Xeon).", "relaxations with a learned potential, and not DFT (78 atoms): 51 s on one shared H100.", "rev-vdW-DF2 relaxation of a slab, 6 runs (64 to 78 atoms): 29 to 493 s each on 16 vCPUs (AMD EPYC, Intel Xeon).", "rev-vdW-DF2 single point on a slab, with a search for lower electronic states, 3 runs (64 to 78 atoms): 18 to 363 s each on 16 vCPUs (AMD EPYC).", "r²SCAN+rVV10 single point on a slab, with a search for lower electronic states, 2 runs (64 to 78 atoms): 115 to 193 s each on 16 vCPUs (AMD EPYC).", "optB88-vdW single point on a slab, with a search for lower electronic states, 2 runs (64 to 78 atoms): 35 to 228 s each on 16 vCPUs (AMD EPYC, Intel Xeon).", "RPBE single point on a slab, with a search for lower electronic states, 2 runs (64 to 78 atoms): 31 to 56 s each on 16 vCPUs (AMD EPYC).", "rev-vdW-DF2 force constants of an adsorbate by finite differences in the DFT code, 3 runs (78 atoms): 425 to 582 s each on 16 vCPUs (AMD EPYC, Intel Xeon)."]}